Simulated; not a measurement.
{"formula": "CoRhGe", "space_group": "P4/nmm", "property": "magnetocrystalline anisotropy and orbital moments", "method": {"name": "r²SCAN with spin–orbit coupling, in the projected form, by second variation, summed by tetrahedra, without the spins' canting", "program": "dft", "known_error": "On 20 ferromagnetic metals in our tests, given their measured structures and orders, it had the measured easy direction for 16 and the anisotropy constant within a factor of two for 10, but another order can reverse its sign. r²SCAN has no unique form for spins that can tilt. On 60 random magnets with small cells, in the DFT code but with smearing, older PAW data and coarser k-meshes, the spin–orbit part in its multicollinear form, which we trust less, differed from the projected form's by a median of 21%, and had the other sign for 6."}, "notes": ["The anisotropy field is 2K/M, the magnetic hardness is √(K/μ₀M²), and the bound on the energy product is for a coercivity as large as that field.", "The anisotropy is for 0 K, and includes the dipolar energy. We haven't tested the orbital moments against measurements.", "The remaining notes are on the crystal's structure and ground state.", "r²SCAN puts the magnetic metals Cr, Fe and Co too low in energy beside many of their compounds, so one that has been made can seem unstable, most of all where that element is among its competing phases.", "r²SCAN can give a metal moments that are too large, or that the real one lacks, and can choose the wrong order."], "caution": "The crystal's structure or ground state is in some doubt; see the notes after the results.", "structure": {"origin_choice": 2, "cell": {"a": 3.537, "c": 6.373}, "sites": [["Co", "2a", 0.75, 0.25, 0], ["Rh", "2c", 0.25, 0.25, 0.3493], ["Ge", "2c", 0.25, 0.25, 0.73]], "relaxed_in": "r²SCAN", "starting_structure": "a calculated one from the Alexandria database"}, "values": {"anisotropy_constant_MJ_per_m3": 0.26, "anisotropy_energy_meV_per_magnetic_atom": 0.064, "easy_axis": "[110]", "hard_axis": "c", "direction_is_clear_of_the_k_point_error": true, "anisotropy_field_T": 1.3, "magnetic_hardness_parameter": 1.14, "bound_on_the_energy_product_kJ_per_m3": 49, "spin_magnetisation_T": 0.5, "orbital_moments_μB": {"spins along [110]": {"Co": 0.059, "Rh": 0.007}, "spins along [1 −1 0]": {"Co": 0.064, "Rh": 0.006}}}, "ground_state": {"method": "r²SCAN", "program": "dft", "energy_above_hull_meV_per_atom": 104, "magnetic_order": "ferromagnetic", "kind_of_order_is_decided_in_this_method": false}, "notes_on_the_results": {"notes": ["Spin–orbit coupling is added to the collinear state by second variation. In r²SCAN the spin moments within atomic spheres are Co 1.67; Rh 0.18 and 0.04; Ge −0.03 μB.", "The easiest direction is [110]. Spins along [1 −1 0] cost 0.064 meV per magnetic atom more, and along c, the hardest, 0.180. The barrier between the first two is K = 0.258 MJ/m³, to within about 0.020 from the k-points and how they are summed. The order has less symmetry than the crystal, and these directions are for one of its domains.", "In meV per magnetic atom, the energy along [1 −1 0] less that along [110] is made of +0.054 from spin–orbit coupling in second variation with smearing, +0.010 from removing the smearing and +0.000 from the dipolar fields between the atoms (without a sample's shape). Half the change in each element's spin–orbit energy is Co −0.052, Rh +0.103, Ge +0.001. That splits what two elements cause together equally between them, and would add up to the first part if second order were exact.", "Orbital moments are means over a site's atoms, projected on orthogonalised (Löwdin) atomic orbitals, in second variation, and positive where parallel to the atom's spin.", "The dipolar part is summed over the spin density of the run without spin–orbit coupling. It leaves out each atom's field on itself, taking an atom to be all the points that lie nearest to it.", "In its projected form, r²SCAN sees the spin density only along the direction that is being tested, so a tilt of the spins away from that direction has no exchange field. Symmetry lets the spins cant when they lie along some of these directions. The projected form leaves out the energy of that canting, which can exceed the whole anisotropy, and reverse its sign.", "The finest k-mesh has 1,152 points. The directions' energies are summed on it by tetrahedra, which have no smearing but converge more slowly with the k-mesh. The density, the spin and orbital moments and the elements' shares have a Gaussian smearing of 0.1 eV. The PAW data and the cutoff, of 561 eV, are the defaults of the DFT code.", "The remaining notes are on the crystal's structure and ground state.", "The magnetic order is undecided, since an order that lay near or below parallel spins in rougher runs has no final run on this structure.", "A distortion to a lower symmetry strains the crystal by up to 0.5% and shifts atoms by up to 0.06 Å, which is averaged out in the structure that is given."]}, "run_times": {"this_property": ["r²SCAN single point (24 atoms, 144 k-points, spin-polarised): 40 s on 16 vCPUs (Intel Xeon).", "NumPy and SciPy, dipolar sum over the spin density: 7 s on 16 vCPUs (Intel Xeon).", "r²SCAN single point with force-theorem magnetic anisotropy, continued from the converged state (24 atoms, 144 k-points, 1,152-point k-mesh for the non-self-consistent bands, spin-polarised): 9.7 min on 16 vCPUs (Intel Xeon).", "Together these used 2.8 vCPU-hours."]}}